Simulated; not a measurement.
{"step": "CH3NH2* → CH3NH* + H*", "face": "CsCl-type RuSi(110)", "about": "Part of a network of reactions for the thermal atomic layer deposition of RuSi on itself. The slab was cut from the crystal at rev-vdW-DF2's lattice (a = 2.931 Å), and is 6.3 Å thick, with its lowest 50% of atoms held and Ru and Si outermost. In rev-vdW-DF2 it had the lowest surface energy of 8 endings of 5 low-index faces that aren't polar, each in its smallest cell, at chemical potentials midway between those of the film's equilibria with its two neighbouring solids. In rev-vdW-DF2's tests of this slab with Cl, CO and an adatom, a finer k-mesh than the energies' moved an energy of adsorption by up to 0.03 eV (1.5%), a wider cell (where the site was the same) by 0.02 eV (1.1%), and more held layers by 0.04 eV (2.2%), where the percentages are of those energies' mean size. The film is taken to be this form of the crystal, though it may grow in another, or be amorphous.", "method": "Plane-wave PAW DFT in our DFT code. rev-vdW-DF2 made the structures and vibrations, from starts that learned potentials proposed, and r²SCAN+rVV10, optB88-vdW and RPBE are single points on those structures. optB88-vdW is close kin to rev-vdW-DF2, so their agreement shows little, and RPBE has no dispersion, so it binds large fragments too weakly. A star marks what is adsorbed. Each fragment is alone in its cell on a clean face, where a film that grows is crowded and rough. Energies are electronic, with no zero-point energy unless they say so. The slab is Ru32Si32, with its lowest 32 atoms held, in a cell of 0.97 nm² by 22.5 Å, with a dipole correction. Its k-mesh is 2×2 shifted for structures and 3×3 for energies, which are extrapolated from a Gaussian smearing of 0.2 eV. Each energy had a search for lower electronic states. rev-vdW-DF2's also tested for a magnet, and the other methods have spin only where it found one. Wavenumbers are with the slab held still, so by the reduced mass the stretch of a bond to one of its atoms is too low, by up to about half where that atom is much the lighter. Reactants and products are each at their lowest found, and apart, from runs that aren't among those timed here. Free molecules and solids were relaxed in rev-vdW-DF2 too, in cells and meshes of their own, and each method has one cutoff for them and the slab. Atoms count as bonded within 1.22 times the sum of their covalent radii plus 0.1 Å, and hollows of different stacking aren't told apart.", "search": "The learned potential PET-MAD began 18 scans and 40 guesses with the bonds half made, and refined the lowest, which it also tried at 24 other places. Another learned potential climbed from 32 copies of the lowest tops. DFT tried 4 of the lowest paths, and a lower one may exist. Moves between sites and conformers are taken to be faster than the step. One calculator jumped between all these structures, which is the likely cause of any warning on its trajectory's energy.", "known_errors": ["Against 15 barriers of small molecules on Ru, Rh, Ir and NiAl, derived from measurements (three are those of functionals that match molecular beams, one of them RPBE), the mean absolute error was 0.41 eV (46% of the mean size) in rev-vdW-DF2, 0.50 (55%) in r²SCAN+rVV10, 0.35 (39%) in optB88-vdW and 0.16 (18%) in RPBE. On average rev-vdW-DF2 put the 7 from the gas 0.56 eV (77%) too low, the 5 splittings on the surface 0.29 eV (31%) too low and the 3 recombinations 0.28 eV (22%) too high. In rev-vdW-DF2, 29 differences between them of over 0.2 eV (0.87 on average) were 58% off, and 86% had the right sign. So rev-vdW-DF2 missed our pass mark (0.2 eV and 25%, with differences under 50% off and 85% right in sign). RPBE met it. Trends between faces are barely tested. No measured case had a halogen, a precursor or a large ligand, or was on Mo or a silicide.", "A random 162 steps were searched again on PET-MAD alone, about three times as hard and from another seed. In rev-vdW-DF2 its top was over 0.1 eV lower (about 14% of a typical barrier) in 24, and that much higher in 11. Only 10 of the lower ones were converged saddles that lead to the products, and those were at most 0.5 eV lower.", "As a test of the program alone, VASP made r²SCAN+rVV10 single points on the same structures for 1099 steps of smaller fragments without spin. Its barriers differed from our DFT code's by a mean 0.004 eV (0.6% of their mean size), and by at most 0.03."], "outcome": "The top is a saddle that was converged on DFT's forces, with a negative curvature along its mode. DFT relaxations from its two sides gave the structures before and after it. Those could stop at 0.05 eV/Å, so either may be a shelf and no true minimum.", "top_above_the_reactants_eV": {"rev-vdW-DF2": 1.31, "r²SCAN+rVV10": 1.48, "optB88-vdW": 1.24, "RPBE": 1.31, "range": "0.24 eV, 18% of their mean size (0.24 eV without RPBE)"}, "top_above_the_free_molecule_eV": {"rev-vdW-DF2": 0.14, "r²SCAN+rVV10": 0.2, "optB88-vdW": 0.08, "RPBE": 0.8, "range": "0.72 eV, 236% of their mean size (0.12 eV without RPBE)", "signs": "agree"}, "reaction_energy_eV": {"rev-vdW-DF2": 0.45, "r²SCAN+rVV10": 0.49, "optB88-vdW": 0.42, "RPBE": 0.6, "range": "0.18 eV, 37% of their mean size (0.07 eV without RPBE)", "signs": "agree"}, "rates": {"about": "By transition-state theory, at kT/h over the highest in free energy of the top and the two sides, with no tunnelling, diffusion or count of equivalent paths. Where two fragments meet, a constant is per site, and is to be multiplied by both coverages. The adsorbate's atoms vibrate harmonically on a rigid slab, with imaginary modes and those under 50 cm⁻¹ raised to that, which understates the entropy of what is loosely bound.", "°C": [200, 300, 400], "forward": {"rev-vdW-DF2_zero_point_change_to_the_top_eV": -0.25, "rev-vdW-DF2_prefactor_over_the_top_at_300_°C_per_s": "5.4e+12", "log10_rate_constant_per_s": {"rev-vdW-DF2": [1.4, 3.4, 4.9], "r²SCAN+rVV10": [-0.4, 1.9, 3.6], "optB88-vdW": [2.1, 4.0, 5.4], "RPBE": [1.4, 3.4, 4.9], "range": [2.5, 2.1, 1.8], "range_without_RPBE": [2.5, 2.1, 1.8]}}, "backward": {"rev-vdW-DF2_zero_point_change_to_the_top_eV": -0.07, "rev-vdW-DF2_prefactor_over_the_top_at_300_°C_per_s": "1.6e+13", "log10_rate_constant_per_s": {"rev-vdW-DF2": [4.7, 6.3, 7.3], "r²SCAN+rVV10": [3.4, 5.1, 6.4], "optB88-vdW": [5.1, 6.6, 7.6], "RPBE": [6.4, 7.6, 8.5], "range": [3.0, 2.5, 2.1], "range_without_RPBE": [1.7, 1.5, 1.2]}}, "from_the_gas": {"about": "Of an ideal gas that is trapped at every collision, and then either leaves or takes this step, on 15 sites a nm².", "collisions_per_site_and_s_at_10_Pa": [14000.0, 13000.0, 12000.0], "log10_chance_per_collision": {"rev-vdW-DF2": [-3.9, -3.8, -3.7], "r²SCAN+rVV10": [-4.5, -4.3, -4.1], "optB88-vdW": [-3.3, -3.3, -3.2], "RPBE": [-11.0, -9.6, -8.7], "range": [7.7, 6.3, 5.5], "range_without_RPBE": [1.2, 1.0, 0.9]}}}, "in_rev-vdW-DF2": {"apart": {"CH3NH2*": "N to 1 Ru", "CH3NH*": "N to 1 Ru and 1 Si", "H*": "H to 1 Ru"}, "along_the_path": {"before": {"eV_against_the_top_on_the_structures_mesh": -1.02, "parting_N5–H7_Å": 1.03, "bonded": "N to 1 Si"}, "top": {"eV_against_the_top_on_the_structures_mesh": 0.0, "parting_N5–H7_Å": 1.54, "bonded": "N to 1 Si; H to 1 Ru"}, "after": {"eV_against_the_top_on_the_structures_mesh": -0.67, "parting_N5–H7_Å": 2.8, "bonded": "N to 1 Si; H to 1 Ru"}}, "at_the_top": {"bonds_to_the_slab_Å": {"N5–Si(s)": [1.85], "H7–Ru(s)": [1.82]}, "own_bonds_Å": {"C1–H2": 1.1, "C1–H3": 1.1, "C1–H4": 1.1, "C1–N5": 1.46, "N5–H6": 1.03}, "bader_charge_e": -0.45, "bader_charges_e": {"C1": 0.32, "H2": 0.02, "H3": 0.02, "H4": 0.02, "N5": -1.28, "H6": 0.37, "H7": 0.08}, "work_function_eV": {"clean": 5.14, "with_it": 4.38}, "d_band_centre_of_the_bonded_atoms_when_clean_eV": -1.33, "largest_move_of_a_slab_atom_Å": 0.52, "wavenumbers_cm-1": "999i 71 104 149 221 257 474 553 852 1001 1022 1045 1092 1303 1389 1424 1439 2904 2964 3008 3376", "structure_Å": "C1 0.00 0.00 3.28; H2 -0.96 -0.33 2.85; H3 0.19 -0.56 4.21; H4 -0.09 1.08 3.52; N5 1.05 -0.25 2.29; H6 2.00 -0.15 2.67; H7 1.24 -1.59 1.55; Si(s) 0.92 0.25 0.52; Ru(s) 1.72 -2.16 -0.12"}}, "notes": ["No barrier was sought between the gas and its adsorbed state."], "run_times": ["a search for a fragment's poses with the learned potential PET-MAD (71 atoms): 81 s on 16 vCPUs (AMD EPYC).", "a search for a step's saddles with the learned potential PET-MAD (71 atoms): 840 s on 16 vCPUs (Intel Xeon).", "rev-vdW-DF2 search for a saddle and its ends in our DFT code, with the learned potential PET-MAD choosing the steps, 2 runs (71 atoms): 415 to 1,850 s each on 16 vCPUs (AMD EPYC, Intel Xeon).", "rev-vdW-DF2 relaxation of a slab in our DFT code (64 atoms): 22 s on 16 vCPUs (AMD EPYC).", "rev-vdW-DF2 single point on a slab in our DFT code, with a search for lower electronic states, 3 runs (64 to 71 atoms): 13 to 138 s each on 16 vCPUs (AMD EPYC).", "r²SCAN+rVV10 single point on a slab in our DFT code, with a search for lower electronic states, 2 runs (64 to 71 atoms): 57 to 96 s each on 16 vCPUs (AMD EPYC).", "optB88-vdW single point on a slab in our DFT code, with a search for lower electronic states, 2 runs (64 to 71 atoms): 25 to 29 s each on 16 vCPUs (AMD EPYC).", "RPBE single point on a slab in our DFT code, with a search for lower electronic states, 2 runs (64 to 71 atoms): 15 to 24 s each on 16 vCPUs (AMD EPYC).", "searches for saddles and their ends with a learned potential, and not DFT (71 atoms): 5 s on one shared H100.", "rev-vdW-DF2 force constants of an adsorbate by finite differences in our DFT code, 2 runs (71 atoms): 143 to 223 s each on 16 vCPUs (AMD EPYC)."]}